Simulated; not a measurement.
{"formula": "InSiTe3", "space_group": "P-31m", "property": "doping limits", "method": {"name": "r²SCAN+rVV10 supercells of the charged native defects, at one k-point, corrected for their size, and set against HSE06's band edges", "program": "VASP 6.6.1, with our DFT code for the band edges and the permittivity, and pydefect 0.10.1 for the correction", "known_error": "Where two crystals' limits differed by 0.75 eV or more, the one with the lower value had reached the higher measured carrier density in 26 of 26 p-type pairs, mostly against three oxides, and 36 of 47 n-type ones, and in wide gaps the limits can be too hopeful by 0.7 eV or more."}, "notes": ["The limits are from vacancies of In, Si and Te; the vacancy of a whole Si₂Te₆ group; interstitial In, Si and Te; the antisites In on Si, In on Te, Si on In, Si on Te, Te on In and Te on Si. Net charges are in brackets, with any spin. The elements' usual charges are no guide here, so each is taken with its electrons paired at growing charges of both signs, up to one that is too great for it, and beyond 4 only as far as its ions' full charges lead. Unpaired electrons are tried where one of those states has a level for them. A listed state needn't be the defect's stable one anywhere in the gap, and at a high charge may include carriers that the host traps beside it. A defect that rebuilds its bonds in a way that wasn't calculated may cost less, which would make a limit too hopeful. No group was calculated as an interstitial. The supercell has 50 atoms, and its images lie 10.1 Å apart. There, at one mean-value k-point, away from Γ, VASP relaxed 159 defect structures with PBEsol, and then, with r²SCAN+rVV10, each defect's best at each charge that it held. A relaxation stops, often at its first step in the second functional, once it is predicted to gain under 4 meV more in the first or 8 meV in the second, and that gain is counted. One that runs out of steps may have up to 50 meV left. The size correction (after Kumagai and Oba) uses a static permittivity of 9 to 21 by axis.", "A limit is the Fermi level at which the first of these native defects costs nothing, and says nothing of whether a dopant dissolves or is shallow.", "The remaining notes are on the crystal's structure and ground state.", "Without spin–orbit coupling, a narrow gap in r²SCAN+rVV10 of a compound of Sb, Te, Hg or Tl can be too wide as well as too narrow.", "With spin–orbit coupling a gap in r²SCAN+rVV10 is usually too narrow, so it needn't be nearer the real one than the gap without."], "structure": {"cell": {"a": 7.076, "c": 7.212}, "sites": [["In", "2c", "1/3", "2/3", 0], ["Si", "2e", 0, 0, 0.1602], ["Te", "6k", 0.3389, 0, 0.2627]], "relaxed_in": "r²SCAN+rVV10", "starting_structure": "a calculated one from the Materials Project"}, "values": {"host_band_gap_eV": 0.95, "p_type_limit_above_valence_band_eV": -0.05, "n_type_limit_below_conduction_band_eV": -0.42, "growth_for_these_limits": "the best for each doping"}, "ground_state": {"method": "r²SCAN+rVV10", "program": "our DFT code", "energy_above_hull_meV_per_atom": 0, "magnetic_order": "none"}, "notes_on_the_results": {"notes": ["Aligned by the mean electrostatic potential, HSE06's valence-band top lies 0.20 eV below r²SCAN+rVV10's, and its conduction-band bottom 0.11 eV above r²SCAN+rVV10's, whose gap is 0.64 eV with the supercell's settings. These values leave out spin–orbit coupling, which narrows the ground state's gap by 0.10 eV. The chemical potentials are bounded by the crystal's competing phases, calculated in our DFT code with r²SCAN+rVV10 at 0 K. Any lower form of its own formula is ignored.", "p-type limit: −0.05 eV, counted from the valence-band top into the gap, and so inside the band. Only with the Fermi level there would interstitial In (3+) and Te on In (+) cost nothing. By HSE06's edges that is too near the edge to tell whether p-type doping is hindered. This is in the growth that favours p-type doping most, with chemical potentials, counted from the elements at 0 K, of −1.02 eV for In, −0.01 eV for Si and −0.15 eV for Te, in equilibrium with solid Si₂Te₃ from our own calculations. The limit depends on how stable solid Si₂Te₃ really is, for which only a predicted structure was used.", "In that growth, with the Fermi level at the valence-band top, the formation energies, in the order in which the donors would pin it, are 0.16 eV for interstitial In (3+), 0.05 eV for Te on In (+), 0.47 eV for interstitial Si (2+), 1.01 eV for Te on Si (4+), 0.27 eV for Si on In (+), 0.88 eV for interstitial Si (3+, spin 1/2), 0.59 eV for interstitial In (2+, spin 1/2), 1.19 eV for interstitial Te (4+), 0.61 eV for the Si vacancy (2+), 1.44 eV for interstitial Si (4+), 1.23 eV for interstitial Te (3+, spin 1/2), 1.42 eV for In on Te (3+), 1.00 eV for Te on Si (2+), 1.07 eV for the Te vacancy (2+), 3.06 eV for the Si₂Te₆ vacancy (5+, spin 1/2), 2.61 eV for Si on Te (4+), 1.43 eV for interstitial Te (2+), 1.49 eV for In on Te (2+, spin 1/2), 3.06 eV for the Si₂Te₆ vacancy (4+), 2.10 eV for Si on Te (2+), 1.14 eV for interstitial In (+), 3.65 eV for the Si₂Te₆ vacancy (3+, spin 1/2), 1.29 eV for interstitial Si (+, spin 1/2), 1.31 eV for the Si vacancy (+, spin 1/2), 1.38 eV for Te on Si (+, spin 1/2), 1.60 eV for In on Si (+), 1.81 eV for In on Te (+), 4.08 eV for the Si₂Te₆ vacancy (2+), 2.13 eV for interstitial Te (+, spin 1/2), 2.28 eV for the In vacancy (+) and 2.33 eV for Si on Te (+, spin 1/2). Where a defect costs more at a greater charge, by these energies it never takes that charge with the Fermi level in the gap. Interstitial In (3+) has 6 Te at 2.91 to 3.03 Å.", "n-type limit: −0.42 eV, counted from the conduction-band bottom into the gap, and so inside the band. Only with the Fermi level there would the In vacancy (3−) cost nothing. This is in the growth that favours n-type doping most, with chemical potentials, counted from the elements at 0 K, of −0.61 eV for In, 0.00 eV for Si and −0.29 eV for Te, in equilibrium with elemental Si and solid In₂Te₃ from our own calculations. The limit depends on how stable solid In₂Te₃ really is, for which only a predicted structure was used.", "In that growth, with the Fermi level at the conduction-band bottom, the formation energies, in the order in which the acceptors would pin it, are 1.26 eV for the In vacancy (3−), 0.61 eV for In on Si (−), 1.42 eV for the In vacancy (2−, spin 1/2), 1.42 eV for the Si vacancy (2−), 3.26 eV for the Te vacancy (4−), 2.59 eV for In on Te (3−), 2.72 eV for the Te vacancy (3−, spin 1/2), 0.93 eV for Si on In (−), 1.87 eV for Si on Te (2−), 2.17 eV for the Te vacancy (2−), 2.34 eV for In on Te (2−, spin 1/2), 6.05 eV for the Si₂Te₆ vacancy (5−, spin 1/2), 2.62 eV for interstitial Si (2−), 5.77 eV for the Si₂Te₆ vacancy (4−), 1.65 eV for interstitial In (−), 5.12 eV for the Si₂Te₆ vacancy (3−, spin 1/2), 1.92 eV for Si on Te (−, spin 1/2), 1.94 eV for the In vacancy (−), 2.06 eV for In on Te (−), 2.10 eV for the Si vacancy (−, spin 1/2), 2.40 eV for interstitial Si (−, spin 1/2), 5.05 eV for the Si₂Te₆ vacancy (2−) and 5.04 eV for the Si₂Te₆ vacancy (−, spin 1/2). Where a defect costs more at a greater charge, by these energies it never takes that charge with the Fermi level in the gap. Around the In vacancy (3−), its 6 nearest Te (at first 3.01 Å away) move by under 0.05 Å on average.", "The In vacancy (3+), the In vacancy (2+), the Si vacancy (4+), the Si vacancy (3+), the Te vacancy (4+), the Te vacancy (3+), In on Si (3+), In on Si (2+), In on Te (5+), In on Te (4+), Si on In (3+), Si on In (2+), Si on Te (6+), Si on Te (3+), Si on Te (5+), Te on In (3+) and Te on In (2+) are left out, since each doesn't hold that charge here, and takes electrons from the valence band or from distant atoms. The Si vacancy (4−), the Si vacancy (3−), the Te vacancy (−), interstitial In (3−), interstitial In (2−), interstitial Si (4−), interstitial Si (3−), interstitial Te (2−), interstitial Te (−), In on Si (3−), In on Si (2−), Si on In (3−), Si on In (2−), Si on Te (4−), Si on Te (3−), Te on In (−), Te on Si (2−) and Te on Si (−) are left out, since each doesn't hold that charge here, and gives electrons to the conduction band or to distant atoms. Whether a defect holds a charge was tested only in PBEsol or r²SCAN, so a state that is left out might be held with the Fermi level between r²SCAN's band edge and HSE06's. Both limits lie beyond r²SCAN's own band edges, so such a state could pin the Fermi level sooner. A hole or an electron in a wide orbital that is made of a band's own states is taken to move with that band's edge from r²SCAN to HSE06. The formation energies above include that change, which is 0.40 eV for the In vacancy (+), 0.22 eV for interstitial In (+), 0.11 eV for interstitial In (2+, spin 1/2), 0.40 eV for interstitial Si (4+), 0.11 eV for interstitial Si (+, spin 1/2), 0.20 eV for interstitial Si (3+, spin 1/2), 0.11 eV for interstitial Te (+, spin 1/2), 0.20 eV for the Si vacancy (−, spin 1/2), 0.22 eV for the Te vacancy (2−), 0.22 eV for the Te vacancy (4−), 0.22 eV for the Te vacancy (3−, spin 1/2), 0.22 eV for interstitial In (−) and 0.22 eV for interstitial Si (2−)."]}, "run_times": {"this_property": ["Our DFT code, r²SCAN single point, 2 runs (10 atoms): 5 s (4×4×4 k-mesh) and 7 s (150 k-points) on 4 vCPUs (AMD EPYC).", "Our DFT code, r²SCAN single point with band energies (10 atoms, 81 k-points, bands at 66 k-points): 5 s on 16 vCPUs (AMD EPYC).", "Our DFT code, r²SCAN single point with band energies, 4 runs (10 atoms): from 6 s (4×4×4 k-mesh, bands at 4 k-points) to 8 s (81 k-points, bands at 33 k-points) on 4 vCPUs (AMD EPYC), summing to 29 s.", "Our DFT code, HSE06 single point with band energies (10 atoms, 4×4×4 k-mesh, bands at 3 k-points): 86 s on 16 vCPUs (AMD EPYC).", "Our DFT code, r²SCAN DFPT Γ-point phonons, permittivity and Born charges with their ground state (10 atoms, 81 k-points, 192-point k-mesh for the density and further k-points of its own for the field's response): 76 s on 16 vCPUs (AMD EPYC).", "pydefect, finite-size charge corrections, 218 runs: 2 to 4 s each on 4 vCPUs, summing to 11 min.", "Its runs, timed or not, include those on the perfect crystal, and any on an element, but not those behind its hull of competing phases."]}}